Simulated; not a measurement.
{"formula": "Sr4Cu2O7", "space_group": "P2_1/c", "property": "electric field gradients and quadrupole couplings", "method": {"name": "r²SCAN", "program": "dft", "known_error": "In our tests on 74 crystals, 83 quadrupole couplings of various elements lay typically 10% from the measured ones, and within 25% four times in five, though small ones can be far off."}, "notes": ["The gradients are for atoms at rest. Vzz is the tensor's principal value of largest size. A coupling is the size of eQVzz/h, for the isotope's tabulated quadrupole moment Q (Stone, IAEA, INDC(NDS)-0833, 2021). A site's number counts its element's sites in the structure's order.", "The remaining notes are on the crystal's structure and ground state.", "In our tests on oxides and fluorides of Cu or Ag that is beyond divalent, the gap in r²SCAN was typically 45 to 65% narrower than HSE06's, which may itself be too wide."], "caution": "Some of these results are doubtful; see the notes after them.", "values": {"sites": {"Sr1": {"Vzz_1e21_V_per_m2": 4.06, "asymmetry": 0.82, "isotope": "87Sr", "quadrupole_coupling_size_MHz": 30.0, "highest_NQR_line_MHz": 4.71}, "Sr2": {"Vzz_1e21_V_per_m2": 4.4, "asymmetry": 0.69, "isotope": "87Sr", "quadrupole_coupling_size_MHz": 32.4, "highest_NQR_line_MHz": 5.2}, "Cu": {"Vzz_1e21_V_per_m2": -11.2, "asymmetry": 0.1, "Vzz_axis": "at 90° to its shortest bond (to O)", "isotope": "63Cu", "quadrupole_coupling_size_MHz": 59.8, "highest_NQR_line_MHz": 30.0}, "O1": {"Vzz_1e21_V_per_m2": 14.5, "asymmetry": 0.42, "isotope": "17O", "quadrupole_coupling_size_MHz": 8.97, "highest_NQR_line_MHz": 2.61}, "O2": {"Vzz_1e21_V_per_m2": 17.0, "asymmetry": 0.25, "isotope": "17O", "quadrupole_coupling_size_MHz": 10.5, "highest_NQR_line_MHz": 3.12}, "O3": {"Vzz_1e21_V_per_m2": 10.7, "asymmetry": 0.22, "isotope": "17O", "quadrupole_coupling_size_MHz": 6.6, "highest_NQR_line_MHz": 1.96}, "O4": {"Vzz_1e21_V_per_m2": 10.8, "asymmetry": 0.22, "isotope": "17O", "quadrupole_coupling_size_MHz": 6.66, "highest_NQR_line_MHz": 1.98}}}, "structure": {"cell": {"a": 6.711, "b": 5.449, "c": 10.74, "beta": 113.7}, "sites": [["Sr", "4e", 0.2876, 0.2247, 0.2051], ["Sr", "4e", 0.2876, 0.7339, 0.4397], ["Cu", "4e", 0.0006, 0.2437, 0.3831], ["O", "2a", 0, 0, 0], ["O", "4e", 0.0007, 0.5066, 0.7749], ["O", "4e", 0.3081, 0.7277, 0.1892], ["O", "4e", 0.3092, 0.2361, 0.4646]], "relaxed_in": "r²SCAN", "starting_structure": "a calculated one from the Materials Project"}, "ground_state": {"method": "r²SCAN", "program": "dft", "energy_above_hull_meV_per_atom": 0, "magnetic_order": "none"}, "notes_on_the_results": {"notes": ["Among the atoms of Cu, Vzz lies along 2 different directions.", "By Löwdin's projections, Cu's d orbitals hold 9.17 electrons, and dxy + dx²−y² − (dxz + dyz)/2 − dz² is −0.57, with z along the axis of Vzz. These counts move charge from anions to cations, so they compare only between sites with like neighbours, and to about 0.03 electron. A positive imbalance makes Vzz more positive, but uneven p orbitals, which aren't counted, often outweigh it.", "Where the asymmetry is near 1, Vzz's sign and axis say little."]}, "run_times": {"this_property": ["r²SCAN single point with electric field gradients (26 atoms, 120 k-points): 11 s on 16 vCPUs (AMD EPYC).", "r²SCAN single point (26 atoms, 120 k-points): 20 s on 16 vCPUs (AMD EPYC).", "Together these used 8.3 vCPU-minutes."]}}